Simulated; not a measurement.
{"property": "capture of carriers at a defect's level", "host": "crystalline InGaZnO₄, with Ga and Zn ordered in rows", "formula": "InGaZnO4", "space_group": "P2/m", "defect": "an interstitial H next to an interstitial O", "symbol": "H_i–O_i", "level": "(+1/0)", "method": "Every value is calculated by DFT, and not measured, in our plane-wave PAW DFT code. Each is under its method's name: the screened hybrid HSE06; DD-r²SCAN, which is r²SCAN with a share of 1/ε∞ = 0.247 of unscreened exact exchange; the middle-range hybrid HISS; or plain r²SCAN, whose gap is too narrow. The cell has 168 sites, on r²SCAN's lattice, with one mean-value k-point and smooth cutoffs centred on 510 eV (HSE06 and HISS) and 540 eV (DD-r²SCAN and r²SCAN). Each charge's start came from a search of many sites, shapes and spins in r²SCAN and HSE06, on an earlier build. HSE06 relaxed those starts. To find two states that a downhill path joins, one charge's structure is then given the other charge and relaxed. Each method relaxed both states at those spins, and followed each along the line through the minima, with closed shells kept unpolarised. Lower electronic states were searched for at both minima's structures, and not at the other points. The points take a looser SCF tolerance than the default, which moved a test's energy by under 0.2 meV. Where the carrier leaves its orbital on the defect, the difference of the two curves is extended as a straight line. Levels have Kumagai and Oba's correction (Phys. Rev. B 89, 195205), and count from that method's own band edges. The ions beyond the cell are added, as a second vibration that a point charge displaces, to the relaxation energies, Huang–Rhys factors, light, barriers and cross-sections. Cross-sections follow Alkauskas, Yan and Van de Walle (Phys. Rev. B 90, 075202), on each method's anharmonic curves. All take HSE06's electron–phonon coupling with the bands within 26 meV of the edge, uncorrected for the cell's charge, and a point charge's Sommerfeld factor at HSE06's harmonic mean mass. That analysis is by our own code. There is no spin–orbit coupling, dispersion term, vibrational entropy or narrowing of the gap by vibrations.", "lab_check": {"result": "This kind missed most of the marks that were set before it was compared with measurements. Only its levels passed. The figures are HSE06's, mostly for Si, Ge and GaN, and no gate oxide or silicon nitride was checked.", "levels": "Passed in HSE06 and DD-r²SCAN, and missed in the other two. 55 of 57 were found, and missed by 0.13 eV on average (10% of the gap), and by up to 0.67. DD-r²SCAN's missed by 0.13, HISS's by 0.18 and r²SCAN's by 0.28. Differences within a host missed by 0.14 eV, which is 90% of their mean size, though those over 0.2 eV had the right sign in 93% of pairs. The only three in oxides (Ga₂O₃ and ZnO) were all about 0.4 eV too shallow (34 to 71% of their depth). HSE06's gaps of GaN and AlN are 8% too narrow, and the other hybrids' 5 to 16% too wide. Oxides' gaps may be further off.", "relaxation_energies": "Missed. 20 were too large by 0.17 eV on average (53% of the measured mean), as an offset and not a factor, and the other hybrids' were larger still. In GaN about 0.07 eV of that comes from how the measured ones are defined. Changes within a host were good to 28%, and those over 0.1 eV had the right sign in 96% of pairs. Ten phonon energies were 37% too low, largely as they leave out the ions beyond the cell.", "light": "Missed. All 16 energies were too low, by 0.45 eV on average (17%; DD-r²SCAN's missed by 12% and HISS's by 11%) and by up to 1.3 in ZnO, though changes over 0.2 eV within a host all had the right sign. Ten widths in GaN were within 11% on average, but their order was unreliable.", "cross_sections": "Missed badly. 30 of 44 got a value. The 16 that release under three times their relaxation energy were off by a median factor of 10, and by up to 10⁵. The other 14 were off by a median factor of about 6,000, and by up to 10¹⁰ or more, nearly all too low, as were all 7 at attractive centres.", "barriers": "Missed. The cross-sections' own had a value for only 11, which missed by 0.02 eV on average, or as much as their size. Of the 16 classical barriers on the curves, 8 were under 0.1 eV, and the rest were 0.12 to 2.3 eV. So a high barrier or a small cross-section here doesn't show that the real capture is slow."}, "known_error": "A random sample, of 69 levels of 25 defects, was repeated in HSE06 in a cell about twice as large, at one k-point. In gaps over 2 eV the levels moved by 0.3% of the gap on average, the relaxation energies by 1.5% of their mean and the barriers by 5% of theirs. In narrower gaps those were 1.3%, 7% and 27%, the last mostly in a few cases. Cross-sections typically moved under twofold, but at worst by over 10⁵ (in Ge). By the later, fuller set of those repeats, about one in nine distances between the minima, and one in seven Huang–Rhys factors, moved by 10% or more. Searching 26 crossings in all coordinates changed their barriers by about 20% of their mean, and lowered 5 by over 0.1 eV. In a small cell, VASP's HSE06 repeated 172 sums of the two relaxation energies to 0.3% of their mean in the wider gaps, and to 0.5% in the narrower. In one more it ended in another electronic state, and was 55% higher. A barrier that rests on an extended curve is rough. Searching 61 defects again, with three times the random moves, found a lower state at 7 of their 183 stable charges (4%).", "definitions": "Q is the mass-weighted distance along the straight line from the higher charge's minimum (x = 0) to the lower's (x = 1). A charge's relaxation energy is its energy at the other's structure above its own minimum. Its phonon energy is from the cell's curvature along Q about that minimum, and its Huang–Rhys factor counts the phonons in its relaxation. A barrier on the curves is the least classical energy at which the two states meet, with the carrier at its band's edge. Tunnelling or a crossing off the line can make a real activation energy far lower, and a repulsive centre's field adds to it. Marcus's is (released − λ)²/4λ, for the mean relaxation energy λ, where the two are within twofold. A capture is inverted if it releases more than the final charge's relaxation energy. Light's energies are vertical ones, between the level and that band's edge. They're given where they lie in the gap and both charges keep the carrier on the defect, and don't show that it glows. A width is at half height, for a Gaussian. It takes one vibration along the line for all those in the cell, and so is narrower than they would give wherever soft and stiff ones both take part. A cross-section is for direct capture by many phonons alone, into one final structure, and is the coefficient over √(3kT/m), with the density-of-states mass. It leaves out capture through excited or hydrogen-like states, other vibrations, Auger capture and light, so a real one can be far larger. The carrier is taken to be in its band, though many oxides trap holes by themselves. A host's atom between the sites, with an empty site beside it, has sometimes just swung aside by about 1 Å, with its bonds whole. A small v is a vacancy.", "notes_with_values_in_HSE06_unless_they_name_another_method": ["Some of these results are doubtful; see the notes after them."], "band_gap_eV": {"HSE06": 3.02, "DD-r²SCAN": 4.08, "HISS": 4.04, "r²SCAN": 1.79}, "level_above_valence_band_eV": {"HSE06": 2.36, "DD-r²SCAN": 2.7, "HISS": 2.95, "r²SCAN": 1.06}, "distance_between_the_minima_u½Å": {"HSE06": 9.8, "DD-r²SCAN": 9.67, "HISS": 9.52, "r²SCAN": 10.28}, "longest_move_of_an_atom_Å": {"HSE06": 1.34, "DD-r²SCAN": 1.3, "HISS": 1.3, "r²SCAN": 1.44}, "part_of_each_relaxation_energy_from_ions_beyond_the_cell_eV": 0.26, "states": [{"charge": 1, "net_spin_μB": 0, "structure_in_HSE06": "One H lies between the sites, with 1 O at 0.97 Å. One O lies 0.86 Å from a 4-fold site of O, with 1 O at 1.42 Å, 1 Ga at 1.93 Å and 1 Zn at 1.93 Å. Those two atoms are 3.18 Å apart. Of the host's other atoms, these have drawn apart: O–Zn from 1.98 to 2.67 Å.", "relaxation_is_a_rough_one_from_an_extended_curve_in": "r²SCAN", "relaxation_energy_eV": {"HSE06": 3.08, "DD-r²SCAN": 3.3, "HISS": 3.89, "r²SCAN": 1.86}, "phonon_energy_meV": {"HSE06": 45, "DD-r²SCAN": 44, "HISS": 47, "r²SCAN": 43}, "Huang_Rhys_factor": {"HSE06": 67.0, "DD-r²SCAN": 73.0, "HISS": 81.0, "r²SCAN": 41.0}}, {"charge": 0, "net_spin_μB": 1, "structure_in_HSE06": "One O lies between the sites, with 1 H at 0.96 Å, 1 Ga at 1.86 Å, 2 Zn at 1.97 to 2.21 Å and 1 O at 2.23 Å. One H lies between the sites, with 1 O at 0.96 Å. Those two atoms are 0.96 Å apart. Of the host's other atoms, these have drawn apart: O–Ga from 1.89 to 2.83 Å.", "relaxation_is_a_rough_one_from_an_extended_curve_in": "HSE06, DD-r²SCAN, HISS and r²SCAN", "relaxation_energy_eV": {"HSE06": 3.68, "DD-r²SCAN": 4.37, "HISS": 4.59, "r²SCAN": 3.05}, "phonon_energy_meV": {"HSE06": 29, "DD-r²SCAN": 29, "HISS": 28, "r²SCAN": 32}, "Huang_Rhys_factor": {"HSE06": 120.0, "DD-r²SCAN": 150.0, "HISS": 160.0, "r²SCAN": 92.0}}], "electron_capture": {"reaction": "H_i–O_i(+1) + e⁻ → H_i–O_i(0)", "centre": "attractive", "energy_released_eV": {"HSE06": 0.66, "DD-r²SCAN": 1.38, "HISS": 1.1, "r²SCAN": 0.73}, "barrier_rests_on_an_extended_curve_in": "DD-r²SCAN, HISS and r²SCAN", "Marcus's_barrier_eV": {"HSE06": 0.55, "DD-r²SCAN": 0.39, "HISS": 0.58, "r²SCAN": 0.3}, "no_cross_section": "No usable electron–phonon coupling was obtained."}, "hole_capture": {"reaction": "H_i–O_i(0) + h⁺ → H_i–O_i(+1)", "centre": "neutral", "energy_released_eV": {"HSE06": 2.36, "DD-r²SCAN": 2.7, "HISS": 2.95, "r²SCAN": 1.06}, "barrier_rests_on_an_extended_curve_in": "r²SCAN", "Marcus's_barrier_eV": {"HSE06": 0.08, "DD-r²SCAN": 0.08, "HISS": 0.1, "r²SCAN": 0.2}, "no_cross_section": "No usable electron–phonon coupling was obtained."}, "agreement_between_methods": {"the_level_lies": {"in the gap's upper half": "HSE06, DD-r²SCAN, HISS and r²SCAN"}, "the_lower_barrier_on_the_curves_is": {"the hole's": "HSE06, DD-r²SCAN, HISS and r²SCAN"}, "the_electron's_capture_is": {"not inverted": "HSE06, DD-r²SCAN, HISS and r²SCAN"}, "the_hole's_capture_is": {"not inverted": "HSE06, DD-r²SCAN, HISS and r²SCAN"}, "range_of_λ_among_the_hybrids_as_percent_of_its_mean": 23}, "atoms_in_HSE06": {"orbital_that_takes_the_carrier": "By Löwdin's projections at x = 0.5 and one k-point, which can make like atoms differ, it has 45% on O1 (mostly p), 38% on O3 (mostly p) and 6% on O2 (mostly p), and 1% on the half of the atoms that is furthest from the defect.", "bonds_and_near_distances_that_change_most_Å_from_+1_to_0": ["Ga1–O2 2.140 → 3.675", "Zn4–O2 3.673 → 2.208", "Zn2–O1 3.323 → 2.195", "O3–O1 1.421 → 2.330", "O3–Zn1 2.669 → 2.016", "Ga3–O8 2.227 → 2.077"], "columns": "atom | place at x = 0, in Å from the defect's middle | move to x = 1, in Å | moments at x = 0 and 1, in μB | Bader charges likewise", "nearest_atoms": ["H1 | -0.71 0.43 1.36 | -0.92 0.65 0.07 | 0.00 0.00 | 0.60 0.59", "O2 | -0.41 0.52 0.44 | -1.17 0.66 0.04 | 0.00 0.12 | -1.30 -1.20", "O3 | 1.72 -0.76 -2.31 | -0.26 0.16 0.24 | 0.00 0.17 | -0.73 -1.25", "O4 | -1.85 -0.50 2.36 | -0.02 -0.06 0.01 | 0.00 0.00 | -1.32 -1.31", "Zn1 | -0.62 0.54 -2.38 | 0.30 -0.19 0.14 | 0.00 0.01 | 1.35 1.38", "Ga1 | 1.41 -0.61 0.44 | 0.15 -0.11 0.05 | 0.00 0.01 | 1.99 1.96", "Zn2 | -2.15 -0.67 0.32 | 0.10 -0.04 -0.07 | 0.00 0.01 | 1.35 1.39", "O5 | -0.27 2.33 2.32 | 0.05 0.03 -0.04 | 0.00 0.00 | -1.34 -1.34", "Ga2 | -0.29 2.45 0.36 | -0.06 0.11 -0.07 | 0.00 0.00 | 1.99 2.00", "In1 | -0.27 0.41 3.63 | 0.01 -0.02 -0.15 | 0.00 0.00 | 1.96 1.97", "O6 | 1.34 -0.54 2.31 | 0.04 -0.03 0.02 | 0.00 0.00 | -1.33 -1.34", "Zn3 | 1.40 -2.72 -2.30 | -0.01 0.18 0.05 | 0.00 0.00 | 1.37 1.36", "O7 | 1.49 -2.47 0.13 | 0.04 -0.07 0.00 | 0.00 0.00 | -1.34 -1.34", "O8 | -3.73 0.38 0.03 | -0.08 -0.13 -0.10 | 0.00 0.01 | -1.33 -1.34", "Zn4 | -3.61 2.31 0.40 | 0.10 -0.08 -0.09 | 0.00 0.01 | 1.36 1.39", "Ga3 | -3.71 0.38 -2.20 | 0.01 -0.06 0.05 | 0.00 0.00 | 1.98 1.99"]}, "curves_in_HSE06": {"columns": "x | Q in u½Å | the cell's energy in eV above its own minimum, of H_i–O_i(+1) | of H_i–O_i(0). Brackets mark a point that the curve leaves out, as one charge's electrons are changing their state there or before it, and a dash one that wasn't obtained.", "points": ["-0.28 | -2.70 | 2.658 | (3.867)", "-0.22 | -2.13 | 1.447 | (2.663)", "-0.15 | -1.51 | 0.636 | (1.858)", "-0.10 | -0.94 | 0.220 | (1.446)", "0.00 | 0.00 | 0.000 | (1.230)", "0.10 | 0.98 | 0.168 | (1.397)", "0.20 | 1.96 | 0.562 | (1.772)", "0.30 | 2.94 | 1.054 | 1.841", "0.40 | 3.92 | 1.550 | 1.428", "0.50 | 4.90 | 1.986 | 1.079", "0.60 | 5.88 | 2.325 | 0.781", "0.70 | 6.86 | 2.553 | 0.509", "0.80 | 7.84 | 2.680 | 0.265", "0.90 | 8.82 | 2.745 | 0.078", "1.00 | 9.80 | 2.821 | 0.000", "1.14 | 11.17 | 3.124 | 0.222", "1.22 | 11.98 | 3.529 | 0.644", "1.31 | 12.84 | 4.271 | 1.458", "1.39 | 13.61 | (5.373) | 2.675"]}, "host_crystal": {"primitive_cell_Å": ["6.6346 0.0248 0.0275", "-1.6479 2.8543 0.0000", "1.6985 0.9806 8.6074"], "supercell_matrix": [[-2, -3, 1], [0, 3, -1], [-1, -3, -1]], "nearest_image_Å": 13.2, "means_over_directions_in_r²SCAN": {"optical_permittivity": 4.05, "static_permittivity": 11.9, "mean_longitudinal_optical_phonon_meV": 70}, "masses_of_one_band_and_valley_in_HSE06": {"electron": {"density_of_states": 0.25, "harmonic_mean": 0.25}, "hole": {"density_of_states": 2.1, "harmonic_mean": 1.7}}}, "notes_on_the_results": {"notes_with_values_in_HSE06_unless_they_name_another_method": ["This H_i–O_i(+1) lies 0.27 eV above the lowest that was found at that charge, and so is metastable. The level between the two charges' lowest states is at 2.63 eV from the valence band's edge.", "At the other charge's structure H_i–O_i(+1) has a lower electronic state than the one whose values are given: by 0.35 eV in HSE06 (net spin 2 μB), 0.55 eV in DD-r²SCAN (net spin 2 μB) and 0.71 eV in HISS (net spin 0 μB).", "H_i–O_i(0) is never the lowest charge (a negative U), by at least 0.63 eV: +1 and -1 are equal at 1.99 eV from the valence band's edge.", "In HSE06, DD-r²SCAN and HISS an atom moves by over 0.6 Å, so one straight vibration describes the change only roughly.", "In r²SCAN a curve has a hump between the minima, so the straight line is a poor path, and its barriers, phonon energies and cross-sections may be far off."]}, "run_times": ["HSE06 relaxation and search for lower electronic states in our DFT code, 4 runs (170 atoms): 25 to 38 s each on one H200.", "HSE06 in our DFT code: both charges' relaxations, the points of both curves, and the searches for lower electronic states (170 atoms): 388 s on one H200.", "HSE06 relaxation of the perfect supercell, and band edges in the primitive cell, in our DFT code (168 atoms): 20 s on one H200.", "DD-r²SCAN in our DFT code: both charges' relaxations, the points of both curves, and the searches for lower electronic states (170 atoms): 497 s on one H200.", "DD-r²SCAN relaxation of the perfect supercell, and band edges in the primitive cell, in our DFT code (168 atoms): 27 s on one H200.", "HISS in our DFT code: both charges' relaxations, the points of both curves, and the searches for lower electronic states (170 atoms): 595 s on one H200.", "HISS relaxation of the perfect supercell, and band edges in the primitive cell, in our DFT code (168 atoms): 41 s on one H200.", "r²SCAN in our DFT code: both charges' relaxations, the points of both curves, and the searches for lower electronic states (170 atoms): 1,494 s on 32 vCPUs (AMD EPYC).", "r²SCAN relaxation of the perfect supercell, and band edges in the primitive cell, in our DFT code (168 atoms): 18 s on 32 vCPUs (AMD EPYC)."]}